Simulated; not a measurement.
{"material": "Gd₃Si₅ on AlN(0001)", "family": "contacts to nitride semiconductors", "design": {"semiconductor": "AlN", "face": "(0001)", "contact": "Gd3Si5"}, "name": "Gd₃Si₅ on AlN(0001)", "semiconductor": "AlN", "semiconductor_face": "(0001)", "contact": "Gd3Si5", "contact_structure": "AlB₂ type with ordered vacancies", "contact_space_group": "P-62m", "spin": "none, so any magnetic order is left out", "terminating_element": null, "segregated_element": null, "method": "Periodic cells of alternating semiconductor and contact, each with two interfaces and its own orientation of the contact, which takes the strain. The learned potential PET-MAD chose each cell's endings and arrangement. Our DFT code then relaxed all but the semiconductor's middle in r²SCAN (PAW, 480 eV). A barrier joins r²SCAN's Fermi level to the bulk's HSE06 band edges through the electrostatic potential in that middle, with spin–orbit coupling in the valence edge. It is the named face's, and the interface energy is the mean of that face's and the opposite one's. The interface energy is against the bulk semiconductor and the strained contact, whose strain energy is the learned potential's, at the chemical potentials given, which are in the middle of any range that is left free, and against the pure element for any added atoms. That with no reservoir has each cell at the potentials that favour it least, of those that the two crystals allow. A relaxation has settled once its forces are under 0.12 eV/Å and the next step promises under 0.03 eV, or once they are under 0.35 eV/Å and two steps have gained under 0.03 eV.", "check_against_measurements": {"summary": "This method failed its comparison with measurements on such contacts. Against published electron barriers of 13 contacts on GaN and AlN, it was 1.16 eV off (root mean square), though studies of n-type and p-type layers differ by more than that among themselves. Within one study, the difference between two contacts was 1.00 eV off, which is worse than the 0.42 eV of predicting none. AlGaN₂, BN, most compounds and interface energies are unchecked. That comparison came before the search was made to favour stoichiometric faces, and a rerun of most of its cases was still worse than predicting none. The calculated gaps of GaN and AlN are 3.15 and 5.61 eV, against a measured 3.43 (Liu et al., MRS Proceedings) and 6.02 (Physical Review B 82, 075208, 2010). So these values are this method's, and aren't known to be a real contact's.", "properties": {}}, "known_limit": "Where our DFT code holds a lanthanide's 4f shell in the core, it uses pslibrary's PAW files with an added f projector. That projector was set by agreement with VASP, so a repeat in VASP isn't wholly independent.", "notes": ["with one cell, the barrier is that of the arrangement found, and another search could give a different one", "on this polar face the barrier is rough, as the potential's slope in the semiconductor's middle is followed in a straight line to the face", "the 4f electrons of Gd are held in the core, as for a trivalent atom", "every interface is clean and at 0 K; the search lets the outer 3 to 4 Å of each crystal mix, which for a reactive metal can take up most or all of the contact, as that may be only 11 Å thick", "the search is short and can miss the lowest arrangement, and the barriers have no image lowering or band bending", "the k-mesh is shifted to leave out the zone's centre, so states at a band's very edge aren't sampled; a negative barrier means that the Fermi level lies in the band, and its size is rough", "VASP supplied the band edges' small steps from the k-mesh to the true extrema, and the spin–orbit shift", "the learned potential was given Y in place of Gd", "in choosing the cells, any more or less N than a stoichiometric face has was priced at whichever end of the semiconductor's range of chemical potentials favours it least", "the search could add or remove outer atoms, so the element that meets the contact needn't be the one that usually ends this face"], "electron_barrier_eV": 1.96, "hole_barrier_eV": 3.65, "hse06_band_gap_eV": 5.61, "interface_energy_J_per_m2": 1.84, "interface_energy_with_no_reservoir_J_per_m2": 2.16, "values_are": "means over the cells", "cells_without_a_result": 0, "barrier_standard_error_eV": 0.27, "barrier_standard_error_is": "from the 0.27 eV by which such a contact's cells usually scatter", "chemical_potentials_against_the_elements_eV": {"Al": -1.63, "N": -1.63, "Gd": -0.98, "Si": -0.59}, "cells": [{"contact_face": "(10-10)", "contact_strains_percent": [6.2, -1.8], "area_angstrom2": 58.5, "formula": "Al63Gd18N63Si26", "electron_barrier_eV": 1.96, "hole_barrier_eV": 3.65, "interface_energy_J_per_m2": 1.84, "rough_electron_barrier_at_the_opposite_face_eV": 2.44, "k_mesh": [4, 4, 1], "largest_force_eV_per_angstrom": 0.1, "relaxation_settled": true, "thickest_mixed_layer_angstrom": 0.0, "contact_atoms": 44, "contact_atoms_over_3.6_angstrom_from_the_semiconductors": 33, "structure_from_the_learned_potential": {"lattice_angstrom": [[-1.553, 8.069, 0.0], [-6.212, -5.38, 0.0], [-0.686, 0.658, 38.523]], "species": ["Si", "Si", "Gd", "Gd", "Si", "Si", "Gd", "Gd", "Gd", "Si", "Gd", "N", "N", "N", "N", "N", "N", "N", "Al", "Al", "Al", "Al", "Al", "Al", "Al", "N", "N", "N", "N", "N", "N", "N", "Al", "Al", "Al", "Al", "Al", "Al", "Al", "N", "N", "N", "N", "N", "N", "N", "Al", "Al", "Al", "Al", "Al", "Al", "Al", "N", "N", "N", "N", "N", "N", "N", "Al", "Al", "Al", "Al", "Al", "Al", "Al", "N", "N", "N", "N", "N", "N", "N", "Al", "Al", "Al", "Al", "Al", "Al", "Al", "N", "N", "N", "N", "N", "N", "N", "Al", "Al", "Al", "Al", "Al", "Al", "Al", "N", "N", "N", "N", "N", "N", "N", "Al", "Al", "Al", "Al", "Al", "Al", "Al", "N", "N", "N", "N", "N", "N", "N", "Al", "Al", "Al", "Al", "Al", "Al", "Al", "N", "N", "N", "N", "N", "N", "N", "Al", "Al", "Al", "Al", "Al", "Al", "Al", "Si", "Si", "Si", "Si", "Gd", "Gd", "Gd", "Si", "Gd", "Si", "Si", "Si", "Si", "Gd", "Gd", "Si", "Si", "Si", "Si", "Si", "Si", "Gd", "Gd", "Gd", "Gd", "Si", "Si", "Si", "Si", "Gd", "Gd", "Si", "Si"], "cartesian_positions_angstrom": [[-2.564, 2.24, -16.131], [-5.538, -0.391, -16.005], [-1.652, 4.373, -14.556], [-4.906, 1.964, -14.36], [-4.622, 4.987, -13.96], [-1.872, 1.415, -13.93], [-3.444, -0.566, -12.437], [-1.917, 7.158, -12.708], [-5.63, -3.166, -12.326], [-6.203, -0.247, -12.216], [-3.076, 3.553, -11.834], [-0.007, 0.029, -10.476], [-3.093, 5.349, -10.334], [-6.208, 0.012, -10.347], [-4.564, 2.74, -10.291], [-3.125, -0.055, -10.278], [-4.728, -2.705, -10.269], [-1.57, 2.7, -10.276], [-6.171, 1.861, -9.801], [-4.706, 4.526, -9.636], [-4.681, -0.926, -9.637], [-1.538, -0.92, -9.704], [-3.099, 1.72, -9.616], [-1.521, 4.504, -9.616], [-6.281, -3.62, -9.599], [-6.212, 1.799, -7.866], [-1.538, -0.9, -7.812], [-4.665, 4.498, -7.767], [-4.672, -0.895, -7.768], [-3.102, 1.778, -7.754], [-1.539, 4.491, -7.76], [-6.223, -3.604, -7.748], [-4.666, 2.689, -7.189], [-7.755, 2.668, -7.17], [-6.206, 0.026, -7.163], [-4.67, -2.69, -7.151], [-3.104, 5.384, -7.165], [-3.098, -0.015, -7.165], [-1.56, 2.69, -7.147], [-4.663, -2.69, -5.274], [-6.209, 0.009, -5.282], [-3.101, -0.008, -5.281], [-4.665, 2.687, -5.295], [0.003, -0.008, -5.286], [-1.554, 2.691, -5.271], [-3.106, 5.38, -5.282], [-6.214, -3.591, -4.672], [-1.552, 4.486, -4.672], [-4.659, -0.896, -4.671], [-6.21, 1.796, -4.667], [-1.551, -0.9, -4.669], [-3.11, 1.791, -4.677], [-4.66, 4.481, -4.676], [-6.212, -3.586, -2.781], [-1.553, 4.483, -2.781], [-4.659, -0.897, -2.781], [-6.212, 1.793, -2.781], [-1.553, -0.897, -2.781], [-3.106, 1.793, -2.781], [-4.659, 4.483, -2.781], [-4.659, -2.69, -2.193], [-6.212, 0.0, -2.193], [-3.106, 0.0, -2.193], [-4.659, 2.69, -2.193], [0.0, 0.0, -2.193], [-1.553, 2.69, -2.193], [-3.106, 5.38, -2.193], [-4.659, -2.69, -0.294], [-6.212, 0.0, -0.294], [-3.106, 0.0, -0.294], [-4.659, 2.69, -0.294], [0.0, 0.0, -0.294], [-1.553, 2.69, -0.294], [-3.106, 5.38, -0.294], [-6.212, -3.586, 0.294], [-1.553, 4.483, 0.294], [-4.659, -0.897, 0.294], [-6.212, 1.793, 0.294], [-1.553, -0.897, 0.294], [-3.106, 1.793, 0.294], [-4.659, 4.483, 0.294], [-6.212, -3.586, 2.193], [-1.553, 4.483, 2.193], [-4.659, -0.897, 2.193], [-6.212, 1.793, 2.193], [-1.553, -0.897, 2.193], [-3.106, 1.793, 2.193], [-4.659, 4.483, 2.193], [-4.659, -2.69, 2.781], [-6.212, 0.0, 2.781], [-3.106, 0.0, 2.781], [-4.659, 2.69, 2.781], [0.0, 0.0, 2.781], [-1.553, 2.69, 2.781], [-3.106, 5.38, 2.781], [-4.653, -2.697, 4.69], [-6.213, -0.003, 4.705], [-3.102, 0.006, 4.693], [-4.651, 2.697, 4.694], [-0.005, -0.001, 4.697], [-1.558, 2.688, 4.694], [-3.113, 5.382, 4.692], [-6.213, -3.581, 5.249], [-1.57, 4.48, 5.252], [-4.645, -0.904, 5.243], [-6.204, 1.804, 5.241], [-1.56, -0.901, 5.265], [-3.108, 1.794, 5.272], [-4.655, 4.485, 5.275], [-4.635, -0.909, 7.151], [-6.212, -3.578, 7.161], [-6.192, 1.811, 7.152], [-4.65, 4.492, 7.221], [-1.581, 4.478, 7.175], [-3.114, 1.796, 7.213], [-1.564, -0.907, 7.199], [-4.669, -2.687, 7.74], [-6.204, -0.007, 7.612], [-6.208, -5.377, 7.679], [-4.661, 2.706, 7.765], [-3.114, -0.0, 7.76], [-1.546, 2.687, 7.74], [-3.103, 5.384, 7.786], [-4.699, -2.683, 9.678], [-6.194, -0.021, 9.47], [-7.749, 2.669, 9.57], [-4.687, 2.727, 9.761], [-3.124, 0.018, 9.723], [-1.526, 2.677, 9.68], [-3.083, 5.39, 9.836], [-6.245, 1.715, 10.112], [-4.694, -0.884, 10.227], [-1.531, -0.82, 10.268], [-3.109, 1.83, 10.274], [-1.449, 4.474, 10.206], [-4.712, 4.545, 10.346], [-6.212, -3.657, 10.256], [-6.112, -0.023, 12.2], [-3.987, -2.48, 12.711], [-0.957, 0.393, 12.52], [-2.565, 2.237, 12.727], [-2.684, 5.339, 12.95], [-5.578, 2.712, 12.988], [-3.28, -0.085, 14.576], [-0.169, -0.562, 14.578], [-0.206, 2.583, 14.545], [-6.311, 0.25, 14.631], [-3.344, 3.116, 14.737], [-3.428, -3.078, 14.967], [-0.946, 0.349, 16.576], [-2.442, 5.27, 16.599], [-5.628, 2.524, 16.598], [-5.031, -1.244, 16.561], [-2.515, 2.132, 16.651], [-0.068, -0.685, 18.549], [-3.532, -2.963, 17.909], [-6.225, 0.162, 18.316], [-3.456, 3.221, 18.551], [-3.194, -0.119, 18.529], [-0.191, 2.5, 18.545], [-2.4, 5.217, 20.454], [-5.603, 2.503, 20.455], [-0.887, 0.253, 20.556], [-3.967, -2.438, 20.301], [-2.452, 2.033, 20.406], [-5.54, -0.612, 20.445], [-3.212, -0.2, 22.398], [-0.101, 2.507, 22.386], [-1.759, 7.533, 22.705], [-4.792, 4.79, 22.359]]}, "structure_relaxed_in_r2scan": {"lattice_angstrom": [[-1.553, 8.069, 0.0], [-6.212, -5.38, 0.0], [-0.487, 0.704, 38.719]], "species": ["Si", "Si", "Gd", "Gd", "Si", "Si", "Gd", "Gd", "Gd", "Si", "Gd", "N", "N", "N", "N", "N", "N", "N", "Al", "Al", "Al", "Al", "Al", "Al", "Al", "N", "N", "N", "N", "N", "N", "N", "Al", "Al", "Al", "Al", "Al", "Al", "Al", "N", "N", "N", "N", "N", "N", "N", "Al", "Al", "Al", "Al", "Al", "Al", "Al", "N", "N", "N", "N", "N", "N", "N", "Al", "Al", "Al", "Al", "Al", "Al", "Al", "N", "N", "N", "N", "N", "N", "N", "Al", "Al", "Al", "Al", "Al", "Al", "Al", "N", "N", "N", "N", "N", "N", "N", "Al", "Al", "Al", "Al", "Al", "Al", "Al", "N", "N", "N", "N", "N", "N", "N", "Al", "Al", "Al", "Al", "Al", "Al", "Al", "N", "N", "N", "N", "N", "N", "N", "Al", "Al", "Al", "Al", "Al", "Al", "Al", "N", "N", "N", "N", "N", "N", "N", "Al", "Al", "Al", "Al", "Al", "Al", "Al", "Si", "Si", "Si", "Si", "Gd", "Gd", "Gd", "Si", "Gd", "Si", "Si", "Si", "Si", "Gd", "Gd", "Si", "Si", "Si", "Si", "Si", "Si", "Gd", "Gd", "Gd", "Gd", "Si", "Si", "Si", "Si", "Gd", "Gd", "Si", "Si"], "cartesian_positions_angstrom": [[-2.636, 2.154, -16.166], [-5.682, -0.498, -16.09], [-1.813, 4.374, -14.57], [-4.942, 1.763, -14.452], [-4.915, 4.776, -14.074], [-1.949, 1.343, -13.95], [-3.272, -0.859, -12.373], [-1.732, 7.317, -12.853], [-5.8, -3.062, -12.332], [-6.086, -0.172, -12.21], [-3.209, 3.514, -11.876], [0.006, 0.036, -10.392], [-3.129, 5.351, -10.313], [-6.211, 0.024, -10.31], [-4.566, 2.74, -10.201], [-3.114, -0.064, -10.195], [-4.718, -2.693, -10.216], [-1.563, 2.693, -10.276], [-6.175, 1.862, -9.788], [-4.716, 4.531, -9.606], [-4.686, -0.911, -9.629], [-1.514, -0.913, -9.697], [-3.083, 1.714, -9.612], [-1.536, 4.501, -9.661], [-6.262, -3.616, -9.59], [-6.214, 1.8, -7.822], [-1.532, -0.905, -7.778], [-4.667, 4.501, -7.722], [-4.677, -0.893, -7.735], [-3.093, 1.782, -7.726], [-1.547, 4.491, -7.764], [-6.224, -3.6, -7.722], [-4.664, 2.686, -7.196], [-7.754, 2.671, -7.17], [-6.214, 0.024, -7.173], [-4.673, -2.684, -7.151], [-3.101, 5.383, -7.169], [-3.096, -0.016, -7.178], [-1.558, 2.697, -7.156], [-4.664, -2.689, -5.258], [-6.213, 0.01, -5.272], [-3.101, -0.008, -5.272], [-4.664, 2.688, -5.281], [0.003, -0.005, -5.269], [-1.555, 2.695, -5.262], [-3.102, 5.379, -5.269], [-6.215, -3.588, -4.681], [-1.55, 4.486, -4.679], [-4.66, -0.894, -4.684], [-6.21, 1.796, -4.678], [-1.551, -0.899, -4.68], [-3.11, 1.79, -4.689], [-4.659, 4.481, -4.688], [-6.212, -3.586, -2.781], [-1.553, 4.483, -2.781], [-4.659, -0.897, -2.781], [-6.212, 1.793, -2.781], [-1.553, -0.897, -2.781], [-3.106, 1.793, -2.781], [-4.659, 4.483, -2.781], [-4.659, -2.69, -2.193], [-6.212, 0.0, -2.193], [-3.106, 0.0, -2.193], [-4.659, 2.69, -2.193], [0.0, 0.0, -2.193], [-1.553, 2.69, -2.193], [-3.106, 5.38, -2.193], [-4.659, -2.69, -0.294], [-6.212, 0.0, -0.294], [-3.106, 0.0, -0.294], [-4.659, 2.69, -0.294], [0.0, 0.0, -0.294], [-1.553, 2.69, -0.294], [-3.106, 5.38, -0.294], [-6.212, -3.586, 0.294], [-1.553, 4.483, 0.294], [-4.659, -0.897, 0.294], [-6.212, 1.793, 0.294], [-1.553, -0.897, 0.294], [-3.106, 1.793, 0.294], [-4.659, 4.483, 0.294], [-6.212, -3.586, 2.193], [-1.553, 4.483, 2.193], [-4.659, -0.897, 2.193], [-6.212, 1.793, 2.193], [-1.553, -0.897, 2.193], [-3.106, 1.793, 2.193], [-4.659, 4.483, 2.193], [-4.659, -2.69, 2.781], [-6.212, 0.0, 2.781], [-3.106, 0.0, 2.781], [-4.659, 2.69, 2.781], [0.0, 0.0, 2.781], [-1.553, 2.69, 2.781], [-3.106, 5.38, 2.781], [-4.652, -2.695, 4.681], [-6.215, -0.002, 4.69], [-3.102, 0.005, 4.682], [-4.648, 2.699, 4.681], [-0.005, -0.001, 4.684], [-1.559, 2.689, 4.682], [-3.114, 5.38, 4.682], [-6.213, -3.58, 5.263], [-1.57, 4.48, 5.268], [-4.646, -0.902, 5.26], [-6.201, 1.806, 5.251], [-1.56, -0.903, 5.279], [-3.109, 1.794, 5.29], [-4.655, 4.484, 5.297], [-4.637, -0.907, 7.15], [-6.213, -3.577, 7.156], [-6.192, 1.815, 7.136], [-4.649, 4.489, 7.224], [-1.58, 4.479, 7.17], [-3.114, 1.798, 7.209], [-1.566, -0.909, 7.191], [-4.67, -2.687, 7.774], [-6.205, 0.003, 7.644], [-6.207, -5.38, 7.703], [-4.665, 2.7, 7.812], [-3.112, 0.002, 7.793], [-1.545, 2.686, 7.773], [-3.1, 5.383, 7.83], [-4.695, -2.679, 9.682], [-6.197, -0.003, 9.473], [-7.75, 2.664, 9.56], [-4.683, 2.72, 9.775], [-3.119, 0.018, 9.72], [-1.522, 2.676, 9.683], [-3.08, 5.385, 9.835], [-6.265, 1.712, 10.201], [-4.701, -0.869, 10.253], [-1.527, -0.814, 10.311], [-3.099, 1.828, 10.328], [-1.427, 4.47, 10.239], [-4.715, 4.548, 10.381], [-6.206, -3.671, 10.299], [-6.019, -0.166, 12.235], [-3.94, -2.46, 12.781], [-0.848, 0.411, 12.484], [-2.541, 2.187, 12.765], [-2.632, 5.346, 12.971], [-5.507, 2.681, 13.004], [-3.228, -0.093, 14.683], [-0.143, -0.529, 14.568], [-0.162, 2.583, 14.62], [-6.298, 0.32, 14.604], [-3.296, 3.118, 14.764], [-3.328, -3.162, 14.963], [-0.93, 0.37, 16.611], [-2.364, 5.27, 16.676], [-5.606, 2.508, 16.676], [-5.395, -0.795, 16.605], [-2.475, 2.128, 16.689], [-0.093, -0.615, 18.612], [-3.346, -3.127, 18.338], [-6.282, 0.27, 18.56], [-3.31, 3.126, 18.63], [-3.181, -0.107, 18.62], [-0.15, 2.509, 18.636], [-2.407, 5.223, 20.524], [-5.521, 2.507, 20.552], [-0.812, 0.239, 20.665], [-3.943, -2.436, 20.524], [-2.409, 2.002, 20.515], [-5.496, -0.663, 20.562], [-3.134, -0.252, 22.505], [-0.036, 2.464, 22.506], [-1.635, 7.475, 22.776], [-4.696, 4.73, 22.519]]}}], "notes_on_the_results": {"notes": ["the search could add or remove atoms at the chemical potentials given, as if from a reservoir, and the interface energy includes what that gained; had the two crystals been their only source, with pure elements left over, the same cells would give 2.16 J/m², or less if those elements reacted in turn"]}, "run_times": ["structure search with the learned potential PET-MAD (170 atoms): 872 s on 16 vCPUs (AMD EPYC).", "r²SCAN relaxation in our DFT code (170 atoms): 1,116 s on 16 vCPUs (Intel Xeon).", "r²SCAN single point in our DFT code (170 atoms): 504 s on 16 vCPUs (AMD EPYC)."]}